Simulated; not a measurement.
{"formula": "Sc6Fe2Ge", "space_group": "Immm", "property": "magnetic ground state among collinear orders", "method": {"name": "r²SCAN", "program": "dft", "known_error": "On metals of V to Ni other than oxides and halides in our tests, it told rightly whether a magnet has a net moment or is an antiferromagnet in 82 of 96, made strong magnets' net moments 14% too large on average, and gave moments to 13 of 22 that have no magnetic order. Its competing phases and elements may have used any of our builds. Put on one zero, their energies agreed within 0.13 meV per atom in nine of ten, but about one magnetic run in fifty ended in another state."}, "notes": ["The moments are spins alone, and a site's is that within a sphere whose radius is about 0.4 of its atom's shortest bond.", "A label such as Sc1 counts that element's sites, in the structure's order.", "Moments that are too large can reverse the polarisation's sign, as they do in iron.", "r²SCAN puts the magnetic metals Cr, Fe and Co too low in energy beside many of their compounds, so one that has been made can seem unstable, most of all where that element is among its competing phases.", "In our tests r²SCAN made most magnetic metals' net moments too large, a few by over half. A weak moment can be several times too large, and even a large one may not be real."], "caution": "Some of these results are doubtful; see the notes after them.", "structure": {"cell": {"a": 8.917, "b": 8.772, "c": 9.186}, "sites": [["Sc", "8l", 0, 0.2945, 0.2411], ["Sc", "8m", 0.2046, 0, 0.1817], ["Sc", "8n", 0.2735, 0.3174, 0], ["Fe", "4g", 0, 0.1283, 0], ["Fe", "4i", 0, 0, 0.3834], ["Ge", "2b", 0, 0.5, 0.5], ["Ge", "2d", 0.5, 0, 0.5]], "relaxed_in": "r²SCAN", "starting_structure": "a calculated one from the Alexandria database"}, "values": {"magnetic_order": "ferromagnetic", "kind_of_order_is_decided_in_this_method": false, "net_moment_μB_per_formula_unit": 1.63, "magnetisation_T": 0.11, "site_moments_μB": {"Sc1": -0.16, "Sc2": -0.24, "Sc3": -0.25, "Fe1": 2.05, "Fe2": 2.0}, "spin_polarisation_at_fermi_level_percent": -18, "list_of_orders": [{"order": "parallel spins", "energy_meV_per_magnetic_atom": 0}, {"order": "spins opposed in none of the Fe2–Fe2 pairs at 2.14 Å, none of the Fe1–Fe1 pairs at 2.25 Å, none of the Fe1–Fe2 pairs at 3.70 Å and half at 5.63 Å", "energy_meV_per_magnetic_atom": 2.1}, {"order": "spins opposed in none of the Fe2–Fe2 pairs at 2.14 Å, none of the Fe1–Fe1 pairs at 2.25 Å, none of the Fe1–Fe2 pairs at 3.70 Å and all at 5.63 Å", "energy_meV_per_magnetic_atom": 8.3}, {"order": "spins opposed in all of the Fe2–Fe2 pairs at 2.14 Å, none of the Fe1–Fe1 pairs at 2.25 Å, none of the Fe1–Fe2 pairs at 3.70 Å and half at 5.63 Å", "energy_meV_per_magnetic_atom": 74}]}, "ground_state": {"method": "r²SCAN", "program": "dft", "energy_above_hull_meV_per_atom": 98}, "notes_on_the_results": {"notes": ["By their coarse meshes of k-points, the list's energies can be several meV off.", "The polarisation is averaged over about 0.1 eV, and is negative since it favours the minority spin.", "The magnetic order is undecided, since the lowest states are too close to rank with confidence. One of them has opposed spins and no net moment, and the values are for another. The opposed moments on Sc are too small to count in the order's name, and over 0.5 μB they would make it ferrimagnetic.", "This is the lowest state found from 26 collinear starts. The list's distances and energies, per Fe, are from rougher runs with fewer k-points, on the structure relaxed from parallel spins. With the two compared states relaxed and with the full k-points, the best other state lies 1.7 meV per Fe higher. The list leaves out further states, from +46 up."]}}